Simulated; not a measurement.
{"formula": "Pt4Au5", "space_group": "I4/mmm", "property": "Bader charges", "method": {"name": "r²SCAN, with Bader's analysis of the density", "program": "our DFT code", "known_error": "In our tests on over 100 crystals, our DFT code's and VASP's mean charges of an element differed by 0.01 e in the median, and by about 0.3 e at most, in perchlorates, where our DFT code's match a calculation with all the electrons."}, "notes": ["A Bader charge is not an oxidation state: in a salt it's usually smaller, and in an alloy it also counts how the atoms share the space.", "Our own script averages the atoms' charges, and gives any maximum of the density on a bond between two like atoms of a non-metal or metalloid to those atoms.", "Electrons between the atoms, as in an electride, count as an atom's unless the density has a maximum there.", "The values leave out spin–orbit coupling."], "structure": {"cell": {"a": 8.605, "c": 4.002}, "sites": [["Pt", "8i", 0.3394, 0, 0], ["Au", "2a", 0, 0, 0], ["Au", "8h", 0.3323, 0.3323, 0]], "relaxed_in": "r²SCAN", "starting_structure": "a calculated one from the Alexandria database"}, "values": {"mean_charges_e": {"Pt": -0.05, "Au": 0.04}, "mean_basin_volumes_Å3": {"Pt": 16.4, "Au": 16.5}}, "ground_state": {"method": "r²SCAN", "program": "our DFT code", "energy_above_hull_meV_per_atom": 41, "magnetic_order": "none"}, "run_times": {"this_property": ["Our DFT code, r²SCAN single point with Bader charges (9 atoms, 648 k-points): 32 s on 4 vCPUs (Intel Xeon)."]}}